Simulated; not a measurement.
{"formula": "La3Rh4Zn7", "space_group": "C2/m", "property": "relaxed structure and formation energy", "method": {"name": "r²SCAN", "program": "dft", "known_error": "On alloys and other crystals with few anions or none in our tests, it missed measured formation enthalpies by 0.05 eV per atom and volumes by 1.5% on average. Its competing phases and elements may have used any of our builds. Put on one zero, their energies agreed within 0.13 meV per atom in nine of ten, but about one magnetic run in fifty ended in another state."}, "notes": ["The hull is built from a list of measured and predicted phases of these elements, in the same method. Most of those were relaxed by a learned potential and then loosely by DFT, which in a few left the potential's cell as it was.", "In our tests the cohesive energies of 22 transition metals missed by 0.4 eV per atom on average, and a compound carries its elements' errors in proportion.", "The states at the Fermi level are averaged over about 0.1 eV.", "A label such as La1 counts that element's sites, in the structure's order.", "The formation energy is relative to double hcp La, fcc Rh and hcp Zn.", "Our list of phases has no other structure of this formula, so none was compared."], "values": {"formation_energy_eV_per_atom": -0.564, "energy_above_hull_meV_per_atom": 72, "cohesive_energy_eV_per_atom": 3.7, "band_gap_eV": 0.0, "states_at_fermi_level_per_eV_per_atom": 0.45, "unenhanced_sommerfeld_coefficient_mJ_per_K2_per_mol_of_atoms": 1.07, "density_g_per_cm3": 8.2, "volume_Å3_per_atom": 18.6, "magnetic_order": "none", "dimensions_of_bonding": 3, "is_polar": false, "nearest_neighbours_Å": {"Rh–Zn": 2.49, "Zn–Zn": 2.62, "La–Rh": 2.85}, "neighbours": {"La1": "6 Rh (2 at 2.90 and 4 at 3.50 Å), 10 Zn (2 at 3.17, 4 at 3.35 and 4 at 3.44 Å) and 2 La at 3.83 Å", "La2": "4 Rh (2 at 2.85 and 2 at 3.12 Å), 10 Zn at 3.12 to 3.44 Å and 1 La at 3.83 Å [1 more Rh at 3.62 Å]", "Rh1": "7 Zn at 2.49 to 2.91 Å and 3 La (1 at 2.90 and 2 at 3.12 Å)", "Rh2": "5 Zn at 2.52 to 2.76 Å and 4 La (2 at 2.85 and 2 at 3.50 Å)", "Zn1": "2 Rh at 2.49 Å, 6 Zn (2 at 2.62 and 4 at 3.10 Å) and 4 La at 3.31 Å", "Zn2": "4 Rh (1 at 2.61, 2 at 2.63 and 1 at 2.91 Å), 3 Zn (1 at 2.62 and 2 at 2.67 Å) and 4 La (1 at 3.17, 1 at 3.25 and 2 at 3.29 Å)", "Zn3": "3 Zn (1 at 2.69 and 2 at 3.13 Å), 4 Rh (2 at 2.72, 1 at 2.74 and 1 at 2.76 Å) and 5 La (2 at 3.12, 1 at 3.15 and 2 at 3.44 Å)", "Zn4": "3 Rh (1 at 2.52 and 2 at 2.57 Å), 5 Zn (2 at 2.67, 1 at 2.69 and 2 at 3.10 Å) and 4 La (1 at 3.23, 2 at 3.35 and 1 at 3.44 Å)"}, "shortest_distances_of_other_pairs_Å": {"Rh–Rh": 3.68}, "lowest_mixture_of_other_formulas": [{"formula": "LaRhZn2", "space_group": "Pnma", "share_of_atoms": 0.571, "formation_energy_eV_per_atom": -0.626, "structure_is_from": "our own calculations"}, {"formula": "LaRh2Zn3", "space_group": "P6/mmm", "share_of_atoms": 0.429, "formation_energy_eV_per_atom": -0.65, "structure_is_from": "our own calculations"}], "energy_above_that_mixture_meV_per_atom": 72}, "structure": {"cell": {"a": 15.124, "b": 4.344, "c": 9.512, "beta": 123.55}, "sites": [["La", "2a", 0, 0, 0], ["La", "4i", 0.3032, 0, 0.2985], ["Rh", "4i", 0.1003, 0, 0.8141], ["Rh", "4i", 0.3133, 0, 0.6875], ["Zn", "2c", 0, 0, 0.5], ["Zn", "4i", 0.1301, 0, 0.3991], ["Zn", "4i", 0.317, 0, 0.9804], ["Zn", "4i", 0.4921, 0, 0.7255]], "relaxed_in": "r²SCAN", "before_relaxation": {"source": "a calculated one from the Alexandria database", "space_group": "C2/m", "cell": {"a": 15.311, "b": 4.375, "c": 9.544, "beta": 123.49}, "sites": [["La", "2a", 0, 0, 0], ["La", "4i", 0.3031, 0, 0.2969], ["Rh", "4i", 0.1035, 0, 0.818], ["Rh", "4i", 0.3159, 0, 0.6922], ["Zn", "2c", 0, 0, 0.5], ["Zn", "4i", 0.1328, 0, 0.4023], ["Zn", "4i", 0.3192, 0, 0.9795], ["Zn", "4i", 0.4919, 0, 0.7209]]}}, "notes_on_the_results": {"notes": ["DFT reaches this structure both by itself and after a learned potential has taken the relaxation's first steps. No distortion of lower symmetry was looked for, except any that an order of spins or orbitals brings, so the crystal may be unstable against one.", "No lower state came from starting with parallel or opposed spins."]}, "run_times": {"relaxation_and_ground_state": ["The learned potential PET-MAD, first guess at the structure, which DFT may not use (14 atoms): 12 s on 4 vCPUs (AMD EPYC).", "r²SCAN single point, 4 runs (14 atoms): from 18 s (135 k-points, light settings) to 22 s (40 k-points, spin-polarised) on 4 vCPUs (AMD EPYC), summing to 79 s.", "r²SCAN single point, 10 runs: from 10 s (14 atoms, 160 k-points, light settings) to 21 s (28 atoms, 80 k-points, spin-polarised, light settings) on 16 vCPUs (AMD EPYC), summing to 2.6 min.", "r²SCAN relaxation, 2 runs (14 atoms): 12 s (60 k-points, 4 steps) and 31 s (160 k-points, 9 steps) on 16 vCPUs (AMD EPYC).", "r²SCAN single point with band energies (14 atoms, 200 k-points, bands at 241 k-points): 22 s on 16 vCPUs (AMD EPYC).", "Together these used 65 vCPU-minutes."]}}